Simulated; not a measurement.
{"series": "Guests making the same hops into vacancies of amorphous Pd₈₀Si₂₀, in which only the guest changes", "guest": "Mo", "host": "amorphous Pd₈₀Si₂₀", "what": "One Mo atom on a site of Pd, hopping into a vacancy of that site's element beside it. A real glass needn't diffuse by vacancies, which can close up, above all when it's warm.", "method": "Plane-wave PAW DFT in our DFT code, in neutral cells at the host's own lattice, with a Gaussian smearing of 0.1 eV and no vibrational terms. r²SCAN relaxed the atoms to about 0.025 eV/Å, and ran climbing-image elastic bands to 0.06, at the one k-point (¼, ¼, ¼) and without the program's default test that a top has only one unstable direction. Its energies are single points with a search for lower electronic states, on a shifted 2×2×2 mesh, with a smooth cutoff centred on 510 eV, and are extrapolated to no smearing. PBEsol and RPBE have the same structures, scaled to the host's volume in that functional, with no relaxation or search of their own, so a very low barrier can come out negative. They start from r²SCAN's state, or for a foreign guest from V to Ni afresh, with a moment on it.", "search": "The learned potential PET-MAD-S 1.6 tried 24 random vacancies, each with up to three of its nearest like atoms. 17 stayed open at both ends of a hop with a barrier, and each took its easiest such hop. r²SCAN ran 12 of them for the host's own atom, and these are among those that it confirmed. So they aren't a fair sample of all its sites, and probably favour that atom over a guest. A guest starts from that atom's band. The potential also relaxed three bowed paths for it, and r²SCAN ran the lowest that went another way, if that was about as low. Other neighbours' hops, and the vacancy's way back round the guest, weren't tried.", "definitions": "The substitution energy is that of exchanging a host atom for the guest, with both elements as reservoirs. It and the binding count from any lower state to which the host relaxed once its atom was put back (host_settled_by_eV). A vacancy's formation energy is against its own element too. The binding is positive where the guest makes the vacancy cheaper to form. The barrier is the path's top over its start. The activation over the host's own atom is the guest's barrier, less that atom's on the same hop and less the binding. An element's reference is its crystal, relaxed in each functional: body-centred cubic Mo; face-centred cubic Pd (μB an atom: 0.4 in r²SCAN, 0.2 in PBEsol, 0.4 in RPBE, though the real metal is no magnet). A rate is (kT/h) exp(−barrier/kT), with that prefactor assumed, for a guest that is already at the start. It ignores the hop back, and so is no rate of diffusion. Neighbours lie within 0.45 Å of the sum of the two covalent radii. Charges and volumes are Bader's, and are null where the program warned of unstable basins at or beside the guest, and for Be, whose charges proved erratic. Moments are Hirshfeld's, and in a host that is otherwise no magnet a small one on the cell alone may be an artefact. atoms_near lists those within 3.6 Å of the guest, by their x, y and z from it in Å. band is at the one k-point, and gives each image's distance of the guest from its start in Å, and its energy in eV. Of the other bands, an unfinished one was usually stopped as too high, so its top is no saddle, and one to no well ends under 0.05 eV below its top. band's_warnings are the program's own codes. estimated_change_at_a_relaxed_volume_eV comes from the pressures and the bulk modulus, and isn't included in any value.", "lab_check": "This missed its check. In 16 cases in Pd–Cu–Si and Fe–Ni–B glasses, changes between guests in the main method's mean activation over the host's own atom were set against those in measured activation energies of diffusion (as tabulated by Faupel et al., Rev. Mod. Phys., 2003). They were off by a mean of 0.92 eV, or 105% of their measured size, and 20 of the 45 over 0.3 eV had the right sign. No barrier, binding, substitution energy or vacancy's energy was checked by itself.", "known_errors": "Sites differ, and one guest's barriers in one host scatter by a median 60% of their mean. A missed path leaves a barrier too high. Twice as many bowed paths from another seed moved 48 barriers by a mean of 0.000 eV (0.0% of their mean size). Going from the one k-point to the mesh moved 1309 barriers of voids and vacancies by a mean of 0.05 eV (5% of their mean size), and a 3×3×3 mesh then moved 16 voids' barriers by a mean of 0.02 eV (1% of their mean size). VASP's r²SCAN, on the same structures, differed from 23 barriers by a mean of 0.005 eV (0.5% of their mean size). The test of a top's order left 13 voids' barriers unchanged, 12 of them in metallic glasses. Three more, in trial cells of nitrides, gave no comparison, as the repeat found a lower start. No larger cell was tried.", "the_host": {"cells": "3 periodic cells with no surface, chosen from four or five for a low energy and no strong Bragg peak, though so small a cell can be partly ordered or demixed. Learned potentials quenched them from the melt (NEP89, under 1 GPa, at about 2 and 8 K/ps). The learned PET-MAD-S 1.6 annealed each briefly and kept whichever of 490 or more local disturbances, swaps of unlike atoms among them, lowered it, and r²SCAN relaxed it to about zero stress. Such a glass can still settle further, and a deposited film can be more porous, less pure or crystalline.", "atoms_in_a_cell": {"Pd": 80, "Si": 20}, "in_r²SCAN_without_spin": {"density_g_cm3": 10.2, "one_cell's_rough_bulk_modulus_GPa": 170, "states_at_the_Fermi_level_per_eV_and_atom": 0.42, "mean_Bader_charges_e": {"Pd": -0.27, "Si": 1.08}}}, "over_the_hops": {"on_Pd_sites": {"substitution_energy_eV": {"count": 4, "mean": {"r²SCAN": 1.43, "PBEsol": 1.23, "RPBE": 1.3}, "r²SCAN's_range": [1.25, 1.67], "r²SCAN's_standard_error": 0.1, "methods'_agreement_beyond_0.05_eV": {"on_each_member's_sign": {"agree": 4, "disagree": 0}, "on_each_pair's_order": {"agree": 5, "disagree": 0, "too_close_to_tell": 1}}}, "binding_to_the_vacancy_eV": {"count": 1, "mean": {"r²SCAN": -0.21, "PBEsol": -0.2, "RPBE": -0.24}, "methods'_agreement_beyond_0.05_eV": {"on_each_member's_sign": {"agree": 1, "disagree": 0}}}, "barrier_eV": {"count": 2, "mean": {"r²SCAN": 0.28, "PBEsol": 0.34, "RPBE": 0.35}, "r²SCAN's_range": [0.26, 0.3], "r²SCAN's_standard_error": 0.02, "methods'_agreement_beyond_0.05_eV": {"on_each_member's_sign": {"agree": 2, "disagree": 0}, "on_each_pair's_order": {"agree": 0, "disagree": 0, "too_close_to_tell": 1}}}, "activation_over_the_host's_own_atom_eV": {"count": 1, "mean": {"r²SCAN": 0.02, "PBEsol": 0.14, "RPBE": 0.13}, "methods'_agreement_beyond_0.05_eV": {"on_each_member's_sign": {"agree": 0, "disagree": 0, "too_close_to_tell": 1}}}}}, "hops": [{"hop": 1, "cell": 1, "between_sites_of": "Pd", "no_binding": "Beside the vacancy the guest led to an arrangement that is lower for the host's own atom too, and that gain would count as binding.", "doubts": ["Some of these results are doubtful; see the notes after them."], "barrier_eV": {"r²SCAN": 0.3, "PBEsol": 0.38, "RPBE": 0.37}, "end_over_start_eV": {"r²SCAN": -0.03, "PBEsol": -0.04, "RPBE": -0.04}, "substitution_energy_eV": {"r²SCAN": 1.29, "PBEsol": 1.03, "RPBE": 1.18}, "barrier_of_the_host's_own_atom_eV": {"r²SCAN": 0.18, "PBEsol": 0.19, "RPBE": 0.17}, "vacancy's_formation_energy_with_no_guest_eV": {"PBEsol": 1.27, "RPBE": 0.98}, "log10_of_the_hop's_rate_per_s": {"100 °C": {"r²SCAN": 8.9, "PBEsol": 7.8, "RPBE": 7.9, "spread": 1.1}, "400 °C": {"r²SCAN": 10.9, "PBEsol": 10.3, "RPBE": 10.4, "spread": 0.6}}, "in_r²SCAN": {"with_no_vacancy": {"distance_from_the_site_Å": 0.2, "neighbours": {"Pd": {"count": 11, "shortest_Å": 2.62, "mean_Å": 2.82}, "Si": {"count": 1, "shortest_Å": 2.42, "mean_Å": 2.42}}, "charge_e": 0.85, "volume_Å³": 14.2, "moment_μB": 0.0}, "at_the_start": {"neighbours": {"Pd": {"count": 9, "shortest_Å": 2.58, "mean_Å": 2.82}, "Si": {"count": 1, "shortest_Å": 2.42, "mean_Å": 2.42}}, "charge_e": 0.84, "volume_Å³": 15.4, "moment_μB": 0.0, "atoms_near": "Si 2.22 -0.96 -0.01; Pd -0.81 -2.38 -0.60; Pd -0.89 -0.34 -2.46; Pd 0.35 2.11 -1.61; Pd 0.53 -1.95 1.77; Pd -1.44 2.16 0.72; Pd -0.95 0.23 2.57; Pd 2.65 1.56 -0.14; Pd 2.10 0.01 -2.30; Pd 2.19 0.27 2.24; Si -2.08 1.91 -1.54; Pd -2.38 -1.94 1.56; Pd 0.94 3.16 1.33"}, "at_the_top": {"neighbours": {"Pd": {"count": 8, "shortest_Å": 2.6, "mean_Å": 2.79}, "Si": {"count": 3, "shortest_Å": 2.63, "mean_Å": 2.78}}, "charge_e": 0.88, "volume_Å³": 15.4, "moment_μB": 1.3, "cell's_moment_μB": 1.6, "moment's_size_in_each_method_μB": {"r²SCAN": 1.3, "PBEsol": 0.0, "RPBE": 0.8}, "atoms_near": "Pd 0.29 -0.46 -2.54; Si -1.96 -1.63 -0.62; Pd -0.53 2.45 0.95; Pd 1.34 -1.66 1.69; Pd 0.30 -2.66 -0.59; Pd -0.13 0.42 2.71; Si -1.18 2.12 -1.33; Pd 1.23 2.11 -1.38; Pd -1.44 -1.88 1.62; Si 2.84 -0.75 0.00; Pd -2.51 0.25 -1.94"}, "moving_most_across_the_top": "the guest", "at_the_end": {"neighbours": {"Pd": {"count": 10, "shortest_Å": 2.59, "mean_Å": 2.79}, "Si": {"count": 1, "shortest_Å": 2.6, "mean_Å": 2.6}}, "charge_e": 0.99, "volume_Å³": 14.6, "moment_μB": 0.9, "cell's_moment_μB": 1.1, "moment's_size_in_each_method_μB": {"r²SCAN": 0.9, "PBEsol": 0.0, "RPBE": 0.0}}, "jump_Å": 2.01, "neighbours_left_behind": 5, "other_atoms_that_moved_over_1_Å": [], "band": [[0.0, 0.0], [0.0, 0.07], [0.1, 0.17], [0.3, 0.32], [0.9, 0.5], [1.2, 0.44], [1.6, 0.41], [1.9, 0.27], [2.0, 0.2], [2.0, 0.06], [2.0, 0.0]], "moved_with_spin": false, "rise_in_the_cell's_pressure_from_start_to_top_GPa": 0.01, "estimated_change_at_a_relaxed_volume_eV": {"barrier": 0.0}}, "notes_on_the_results": {"doubts": ["The guest's searched moment is over 1 μB from its moment under the settings in which the atoms were moved.", "At the start, a host atom lies over 1 Å from its place in the hop of the host's own atom."]}}, {"hop": 2, "cell": 1, "between_sites_of": "Pd", "no_barrier": "Beside this guest, a host atom (Si) moved into the vacancy, so the guest doesn't make this hop.", "no_binding": "The vacancy didn't stay open beside this guest.", "substitution_energy_eV": {"r²SCAN": 1.25, "PBEsol": 0.99, "RPBE": 1.14}, "barrier_of_the_host's_own_atom_eV": {"r²SCAN": 0.32, "PBEsol": 0.11, "RPBE": 0.32}, "vacancy's_formation_energy_with_no_guest_eV": {"r²SCAN": 1.43, "PBEsol": 1.51, "RPBE": 1.29}, "in_r²SCAN": {"with_no_vacancy": {"distance_from_the_site_Å": 0.2, "neighbours": {"Pd": {"count": 11, "shortest_Å": 2.61, "mean_Å": 2.82}, "Si": {"count": 2, "shortest_Å": 2.6, "mean_Å": 2.75}}, "charge_e": 0.93, "volume_Å³": 14.2, "moment_μB": 1.0, "cell's_moment_μB": 1.4, "moment's_size_in_each_method_μB": {"r²SCAN": 1.0, "PBEsol": 0.0, "RPBE": 0.0}}, "at_the_start": {"neighbours": {"Pd": {"count": 11, "shortest_Å": 2.75, "mean_Å": 2.94}, "Si": {"count": 4, "shortest_Å": 2.47, "mean_Å": 2.69}}, "charge_e": 0.79, "volume_Å³": 14.6, "moment_μB": 0.0, "atoms_near": "Si -0.60 0.55 2.34; Si -2.46 0.93 0.59; Si -0.10 0.84 -2.56; Pd 0.72 2.30 1.34; Pd -0.07 -1.93 1.98; Pd 2.10 -0.29 -1.86; Pd -1.31 2.31 -0.98; Si 0.50 -2.82 -0.27; Pd -2.27 -0.20 -1.80; Pd 2.39 -1.69 0.51; Pd -0.14 -1.75 -2.42; Pd 1.47 2.26 -1.31; Pd -1.97 -2.30 -0.10; Pd 2.94 0.93 0.47; Pd 1.69 0.08 2.72"}}}, {"hop": 3, "cell": 2, "between_sites_of": "Pd", "no_barrier": "Beside this guest, a host atom (Si) moved into the vacancy, so the guest doesn't make this hop.", "no_binding": "The vacancy didn't stay open beside this guest.", "substitution_energy_eV": {"r²SCAN": 1.5, "PBEsol": 1.36, "RPBE": 1.35}, "barrier_of_the_host's_own_atom_eV": {"r²SCAN": 0.32, "PBEsol": 0.37, "RPBE": 0.31}, "vacancy's_formation_energy_with_no_guest_eV": {"r²SCAN": 1.72, "PBEsol": 1.92, "RPBE": 1.55}, "in_r²SCAN": {"with_no_vacancy": {"distance_from_the_site_Å": 0.1, "neighbours": {"Pd": {"count": 10, "shortest_Å": 2.57, "mean_Å": 2.79}, "Si": {"count": 3, "shortest_Å": 2.5, "mean_Å": 2.67}}, "charge_e": 0.87, "volume_Å³": 13.6, "moment_μB": 0.0}, "at_the_start": {"neighbours": {"Pd": {"count": 9, "shortest_Å": 2.57, "mean_Å": 2.82}, "Si": {"count": 3, "shortest_Å": 2.44, "mean_Å": 2.57}}, "charge_e": 0.76, "volume_Å³": 14.1, "moment_μB": 0.0, "atoms_near": "Si 1.59 -1.64 0.86; Pd 0.28 0.83 -2.41; Si -1.35 1.00 2.01; Si -1.02 -2.32 -0.79; Pd -2.14 -0.22 -1.54; Pd 2.07 -1.11 -1.44; Pd -2.31 -1.15 1.11; Pd 0.51 2.57 1.11; Pd -0.01 -0.98 2.71; Pd 2.39 1.50 -0.73; Pd -1.90 2.23 -0.12; Pd 2.26 0.50 1.97; Si 0.26 2.85 -1.23; Pd -0.31 -1.71 -3.10"}}}, {"hop": 4, "cell": 3, "between_sites_of": "Pd", "barrier_eV": {"r²SCAN": 0.26, "PBEsol": 0.3, "RPBE": 0.33}, "end_over_start_eV": {"r²SCAN": -0.34, "PBEsol": -0.44, "RPBE": -0.31}, "substitution_energy_eV": {"r²SCAN": 1.67, "PBEsol": 1.54, "RPBE": 1.52}, "binding_to_the_vacancy_eV": {"r²SCAN": -0.21, "PBEsol": -0.2, "RPBE": -0.24}, "activation_over_the_host's_own_atom_eV": {"r²SCAN": 0.02, "PBEsol": 0.14, "RPBE": 0.13}, "barrier_of_the_host's_own_atom_eV": {"r²SCAN": 0.45, "PBEsol": 0.36, "RPBE": 0.44}, "vacancy's_formation_energy_with_no_guest_eV": {"r²SCAN": 1.2, "PBEsol": 1.44, "RPBE": 1.07}, "log10_of_the_hop's_rate_per_s": {"100 °C": {"r²SCAN": 9.4, "PBEsol": 8.8, "RPBE": 8.5, "spread": 0.9}, "400 °C": {"r²SCAN": 11.2, "PBEsol": 10.9, "RPBE": 10.7, "spread": 0.5}}, "in_r²SCAN": {"with_no_vacancy": {"distance_from_the_site_Å": 0.1, "neighbours": {"Pd": {"count": 9, "shortest_Å": 2.72, "mean_Å": 2.81}, "Si": {"count": 3, "shortest_Å": 2.48, "mean_Å": 2.53}}, "charge_e": 0.69, "volume_Å³": 14.2, "moment_μB": 0.0}, "at_the_start": {"neighbours": {"Pd": {"count": 8, "shortest_Å": 2.69, "mean_Å": 2.83}, "Si": {"count": 3, "shortest_Å": 2.5, "mean_Å": 2.53}}, "charge_e": 0.68, "volume_Å³": 15.5, "moment_μB": 0.0}, "at_the_top": {"neighbours": {"Pd": {"count": 9, "shortest_Å": 2.61, "mean_Å": 3.02}, "Si": {"count": 3, "shortest_Å": 2.53, "mean_Å": 2.55}}, "charge_e": 0.69, "volume_Å³": 16.5, "moment_μB": 1.0, "cell's_moment_μB": 1.3, "moment's_size_in_each_method_μB": {"r²SCAN": 1.0, "PBEsol": 0.0, "RPBE": 0.5}, "atoms_near": "Si 2.21 0.01 1.23; Si -1.73 0.98 1.61; Si 0.02 2.03 -1.56; Pd -2.05 -0.03 -1.61; Pd 0.31 0.14 2.70; Pd 0.80 0.10 -2.75; Pd -1.84 -1.49 1.77; Pd 2.46 1.60 -0.91; Pd 2.73 -1.16 -0.91; Pd 0.95 -2.39 2.02; Pd -1.93 2.65 -0.23; Pd -1.91 -2.60 -0.81; Si -0.81 -1.81 -2.79"}, "moving_most_across_the_top": "the guest", "at_the_end": {"neighbours": {"Pd": {"count": 10, "shortest_Å": 2.53, "mean_Å": 2.88}, "Si": {"count": 3, "shortest_Å": 2.5, "mean_Å": 2.7}}, "charge_e": 0.86, "volume_Å³": 14.3, "moment_μB": 0.7, "cell's_moment_μB": 0.9, "moment's_size_in_each_method_μB": {"r²SCAN": 0.7, "PBEsol": 0.0, "RPBE": 0.0}}, "jump_Å": 2.76, "neighbours_left_behind": 7, "other_atoms_that_moved_over_1_Å": ["Pd 1.0"], "band": [[0.0, 0.0], [0.5, 0.16], [1.1, 0.28], [1.7, 0.11], [2.0, -0.08], [2.5, -0.35], [2.8, -0.46]], "moved_with_spin": false, "rise_in_the_cell's_pressure_from_start_to_top_GPa": -0.29, "estimated_change_at_a_relaxed_volume_eV": {"barrier": -0.01}}}], "run_times": ["r²SCAN relaxations and elastic bands in our DFT code, for a hop into a vacancy, 4 runs (99 atoms): 26 to 36 s each on one H200.", "searches for lower electronic states, and single points in r²SCAN, PBEsol and RPBE, in our DFT code, 8 runs (99 to 100 atoms): 942 to 2,570 s each on 16 vCPUs (AMD EPYC, Intel Xeon).", "a search for paths on the learned potential PET-MAD-S 1.6, 4 runs (99 atoms): 616 to 1,362 s each on 4 vCPUs (AMD EPYC).", "r²SCAN relaxations and elastic bands in our DFT code, for a hop into a vacancy, 4 runs (99 atoms): 527 to 1,300 s each on 16 vCPUs (AMD EPYC, Intel Xeon).", "searches for lower electronic states, and single points in r²SCAN, PBEsol and RPBE, in our DFT code, 6 runs (99 to 100 atoms): 31 to 139 s each on one H200.", "r²SCAN relaxations in our DFT code, of a guest on the host's site, 4 runs (100 atoms): 92 to 146 s each on 8 vCPUs (AMD EPYC).", "r²SCAN relaxation of an element's crystal in our DFT code, 2 runs (1 atoms): 9 s each on 8 vCPUs (AMD EPYC).", "PBEsol relaxation of an element's crystal in our DFT code, 2 runs (1 atoms): 7 to 9 s each on 8 vCPUs (AMD EPYC).", "RPBE relaxation of an element's crystal in our DFT code, 2 runs (1 atoms): 6 to 8 s each on 8 vCPUs (AMD EPYC).", "searches for lower electronic states, and single points in r²SCAN, PBEsol and RPBE, in our DFT code (100 atoms): 33 s on one H100."]}